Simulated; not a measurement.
{"formula": "Rb2Ti(BO3)2", "space_group": "R-3m", "property": "refractive index and optical absorption", "method": {"name": "r²SCAN by independent particles, moved to HSE06's gap, without excitons, local fields, phonons or spin–orbit coupling", "program": "dft", "known_error": "In our tests on 54 crystals with direct gaps over 1.2 eV, it missed the refractive index measured below the gap by 3% on average, while Abbe numbers were about a quarter too high, and absorption near the edge was often only half the measured."}, "notes": ["The onsets share the error of HSE06's gap. In our tests on 25 oxides of early transition metals to which it gave 2 to 4 eV, HSE06 missed the measured gap, mostly an edge of absorption, by 0.4 eV on average, and was usually too wide.", "The remaining notes are on the crystal's structure and ground state.", "The gap in r²SCAN is typically 20 to 30% too narrow, by our tests."], "values": {"refractive_index_at_long_wavelengths": 1.84, "electronic_permittivity": 3.37, "refractive_index_at_589_nm": 1.88, "refractive_index_at_589_nm_by_polarisation": {"across c": 1.93, "along c": 1.78}, "birefringence_at_long_wavelengths": 0.133, "birefringence_at_589_nm": 0.15, "abbe_number": 26, "onset_of_direct_absorption_at_1_per_μm_eV": 4.34, "onset_above_band_gap_eV": 0.75, "onset_of_direct_absorption_at_10_per_μm_eV": 4.62, "direct_absorption_at_589_nm_per_μm": 0, "efficiency_of_an_ideal_solar_cell_0.5_μm_thick_by_direct_absorption_percent": 0.0}, "structure": {"cell": {"a": 5.173, "c": 18.343}, "sites": [["Rb", "6c", 0, 0, 0.209], ["Ti", "3a", 0, 0, 0], ["B", "6c", 0, 0, 0.3931], ["O", "18h", 0.1539, 0.8461, 0.6047]], "relaxed_in": "r²SCAN", "starting_structure": "a calculated one from the Alexandria database"}, "ground_state": {"method": "r²SCAN", "program": "dft", "energy_above_hull_meV_per_atom": 24, "magnetic_order": "none"}, "notes_on_the_results": {"notes": ["Every transition is moved up by 1.29 eV, which makes the least direct gap 3.59 eV, as in HSE06. That is also its band gap.", "The transition across r²SCAN's least direct gap, at Γ, is forbidden or nearly so: its Kane energy 2|p|²/m is under 0.01 eV. The first transition at that point whose mean Kane energy is 1 eV or more lies 1.04 eV higher.", "Direct absorption that is under 1 per μm, but can still matter in a thick piece, begins at the least direct gap of 3.59 eV.", "The polarisations' onsets lie close together: their spread, from where one reaches 1 per μm to where all do, is 0.05 eV.", "Up to 11 eV, the mean ε₂, smoothed by 0.1 eV, has peaks of 4.2 at 5.5 eV, 1.7 at 7.3 eV and 2.4 at 8.3 eV."]}, "run_times": {"this_property": ["HSE06 single point with band energies (11 atoms, 108 k-points, bands at 3 k-points): 38 s on 16 vCPUs (Intel Xeon).", "r²SCAN single point with independent-particle optics (11 atoms, 196 k-points, 73 bands, k·p interpolation between the k-points): 31 s on 4 vCPUs (Intel Xeon).", "r²SCAN single point with independent-particle optics (11 atoms, 196 k-points, 1 k-point for the optics, 21 empty bands): 12 s on 4 vCPUs (Intel Xeon).", "Together these used 13 vCPU-minutes."]}}